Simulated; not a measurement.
{"formula": "ZnSnAs2", "space_group": "I-42d", "property": "an insulator's onset of absorption, refractive index and limiting solar efficiency", "method": {"name": "an absorption spectrum, starting from the crystal as relaxed in r²SCAN+rVV10", "program": "dft", "settings": {"gap": "G0W0", "wavelength": 589, "thickness": 500}, "run_in": "r²SCAN+rVV10", "by_quantity": ["optical gap: r²SCAN+rVV10 with independent particles and G₀W₀'s gap, where absorption reaches 1 per μm", "band gap: G₀W₀ from r²SCAN", "birefringence: r²SCAN+rVV10 with independent particles and G₀W₀'s gap, at long wavelengths; in size", "electronic permittivity: r²SCAN+rVV10 with independent particles and G₀W₀'s gap; a mean over directions", "refractive index: r²SCAN+rVV10 with independent particles and G₀W₀'s gap, at long wavelengths; a mean over directions"], "in_general": "Direct transitions are summed as independent particles, usually on r²SCAN's bands, and all are moved by one shift, to the chosen method's least direct gap. Excitons, local fields, phonons and spin–orbit coupling are left out. Abbe numbers are typically a quarter too high, and absorption near the edge is often only half the measured. The DFT code gives the shifted dielectric function and the gap's transitions, from few k-points, since it interpolates by k·p theory. Our own scripts work out the absorption, indices, Kane energy and a film's limiting efficiency under NREL's ASTM G173 spectrum.", "caveats": ["A shift to G₀W₀'s gap, with no excitons to draw the absorption back down, tends to make the index and its dispersion too low, most where the gap is wide."]}, "notes": ["A shift to G₀W₀'s gap, with no excitons to draw the absorption back down, tends to make the index and its dispersion too low, most where the gap is wide. Our tests of the index and the Abbe number were with HSE06's gap."], "structure": {"cell": {"a": 5.84, "c": 11.715}, "sites": [["Zn", "4a", 0, 0, 0], ["Sn", "4b", 0, 0, 0.5], ["As", "8d", 0.2262, 0.25, 0.125]], "relaxed_in": "r²SCAN+rVV10", "starting_structure": "a measured one from the Crystallography Open Database"}, "values": {"photon_energy_at_which_absorption_reaches_1_per_μm_in_eV": 0.75, "height_of_the_onset_of_absorption_above_the_band_gap_in_eV": 0.07, "Kane_energy_of_the_transition_across_the_least_direct_gap_in_eV": 14.51, "spread_of_the_onset_of_absorption_between_polarisations_in_eV": 0.0, "absorption_coefficient_at_589_nm_in_per_μm": 16.4, "limiting_solar_efficiency_of_a_film_500_nm_thick_in_%": 21.0, "refractive_index_at_589_nm": 4.51, "refractive_index_at_589_nm_if_that_lies_below_the_direct_gap": null, "long-wave_refractive_index_by_independent_particles": 3.57, "electronic_permittivity_by_independent_particles": 12.72, "birefringence_at_589_nm": 0.069, "birefringence_at_589_nm_if_that_lies_below_the_direct_gap": null, "long-wave_birefringence_by_independent_particles": 0.029, "Abbe_number": null, "band_gap_by_G₀W₀_to_which_the_spectrum_is_moved_in_eV": 0.68}, "notes_on_the_results": {"notes": ["Optical spectrum by independent particles, in the DFT code with r²SCAN+rVV10, without excitons, local fields, phonons or spin–orbit coupling. Every transition is moved up by 0.31 eV, which makes the least direct gap the same as in G₀W₀ from r²SCAN, 0.68 eV. That is also its band gap.", "The transition across r²SCAN+rVV10's least direct gap, at Γ, is allowed: its Kane energy 2|p|²/m is 14.51 eV, as a mean over polarisations (15 across c and 14 along c). That is summed over the 3 transitions within about 0.03 eV of the lowest.", "Averaged over polarisations, absorption reaches 1 per μm (10⁴ cm⁻¹) at 0.75 eV, which is 0.07 eV above the band gap of 0.68 eV, and 10 per μm at 1.96 eV. At 589 nm (2.10 eV) it is 16 per μm.", "Up to 8 eV, the mean ε₂ has peaks of 14 at 2.4 eV and 19 at 4.6 eV.", "With the ions held, the mean permittivity is 12.72 in the static limit, for a long-wave index of 3.57 and a birefringence of 0.029. At 589 nm the mean refractive index is 4.51 (4.49 across c and 4.56 along c), with a birefringence of 0.069. That photon's energy lies above the direct gap, so the index there is the real part of a complex one, and can change fast with the wavelength. The mean index doesn't rise from 656 nm to 486, where it is 4.16 and 3.72, so it has no Abbe number.", "Sunlight (AM1.5G) offers 61.1 mA/cm² above the band gap of 0.68 eV, of which a film 500 nm thick on a mirror, with no reflection at its front, absorbs 56.4. With only the radiative loss of a perfect absorber with that gap, the film's efficiency would be 21.0%."]}, "run_times": {"this_calculation": ["G₀W₀@r²SCAN quasiparticle energies with their ground state, 4 runs (8 atoms): from 40 s (4 k-points, 510 bands, 100 eV screening cutoff) to 4.9 min (32 k-points, 510 bands, 100 eV screening cutoff) on 4 vCPUs (Intel Xeon), summing to 10 min.", "G₀W₀@r²SCAN quasiparticle energies with their ground state, 2 runs (8 atoms): 6.5 min (75 k-points, 510 bands, 100 eV screening cutoff) and 11 min (4 k-points, 1,974 bands, 260 eV screening cutoff) on 16 vCPUs (Intel Xeon).", "r²SCAN+rVV10 single point with band energies (8 atoms, 147 k-points, bands at 11 k-points): 17 s on 4 vCPUs (Intel Xeon).", "r²SCAN+rVV10 single point with independent-particle optics, 2 runs (8 atoms, 144 k-points): 31 s (1 k-point for the optics, 11 empty bands) and 6.1 min (37 empty bands) on 4 vCPUs (Intel Xeon).", "Together these used 5.9 vCPU-hours."]}}